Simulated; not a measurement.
{"material": "amorphous Zr₆₃Si₃₁Hf₆ oxide", "nominal_atomic_percent": {"Hf": 2.0, "O": 66.67, "Si": 10.33, "Zr": 21.0}, "how_its_cells_were_made": "The learned potential PET-MAD-S 1.6 cooled 6 melts of about 100 atoms (starting temperature 3400 to 4100 K) at 74 to 90 K/ps, with its pressure corrected to DFT's, to 45% of their starting temperature, and then to 300 K in a few ps. VASP, in r²SCAN+rVV10 without spin, then relaxed each glass's atoms and volume at 0 K. Springs kept the hot anions from pairing. So fast a quench leaves more disorder than a real glass has, and the composition may really crystallise or unmix.", "cell": "Number 6 of 6. One cell's values scatter about the glass's.", "atoms_in_the_cell": {"Hf": 2, "O": 66, "Si": 10, "Zr": 21}, "structure": {"method": "A learned potential's quench, last relaxed in r²SCAN+rVV10 by our DFT code.", "cubic_cell_side_angstrom": 10.744, "positions_angstrom": {"Hf": [[1.73, 6.96, 4.74], [5.59, 3.8, 0.31]], "O": [[9.56, 1.68, 7.67], [7.66, 6.48, 0.11], [8.12, 10.0, 1.26], [4.72, 6.32, 7.32], [7.78, 3.35, 4.24], [7.01, 1.88, 7.07], [9.6, 8.3, 2.24], [8.47, 1.13, 10.05], [10.68, 10.34, 8.77], [8.44, 1.83, 1.7], [3.26, 2.47, 2.82], [6.02, 10.62, 2.35], [2.65, 6.68, 1.22], [7.38, 7.4, 8.29], [2.04, 6.47, 6.82], [0.64, 6.33, 2.91], [1.61, 4.28, 1.52], [2.4, 8.82, 5.75], [4.15, 6.89, 4.87], [1.97, 4.89, 4.69], [6.39, 10.09, 8.29], [4.62, 4.33, 5.56], [2.8, 10.47, 8.33], [9.88, 7.39, 7.15], [2.29, 2.42, 8.28], [4.28, 3.85, 8.08], [9.59, 5.55, 5.22], [8.64, 3.92, 6.75], [0.45, 4.41, 7.0], [0.16, 2.06, 2.47], [3.75, 2.98, 10.57], [8.35, 8.02, 5.01], [2.55, 9.3, 0.76], [10.67, 10.14, 0.68], [5.21, 5.55, 9.94], [4.37, 8.36, 9.14], [3.53, 0.11, 4.3], [0.04, 8.03, 4.84], [6.67, 5.8, 5.58], [6.7, 4.62, 7.9], [2.47, 8.29, 3.3], [5.82, 2.28, 1.62], [2.39, 2.42, 5.51], [0.73, 0.39, 6.35], [6.51, 8.6, 10.47], [9.28, 9.9, 6.58], [4.96, 0.01, 10.32], [10.5, 3.05, 4.8], [1.92, 4.92, 9.0], [4.47, 1.25, 7.04], [6.13, 9.62, 4.72], [5.81, 1.7, 4.85], [7.61, 3.81, 10.46], [9.38, 5.55, 8.85], [1.55, 8.05, 8.91], [7.24, 7.4, 2.77], [9.17, 8.4, 10.19], [4.62, 8.21, 2.12], [1.44, 1.3, 10.55], [0.28, 6.11, 0.17], [8.65, 0.18, 4.06], [10.37, 3.28, 10.43], [5.56, 5.08, 1.83], [9.08, 5.16, 2.16], [6.06, 2.16, 9.61], [4.5, 9.46, 6.51]], "Si": [[9.44, 9.14, 0.88], [10.24, 0.26, 7.38], [9.64, 8.46, 5.93], [5.22, 5.13, 8.4], [5.48, 9.46, 9.47], [7.75, 7.71, 9.81], [1.26, 5.86, 1.46], [10.05, 4.13, 5.9], [3.02, 8.17, 1.76], [5.06, 5.88, 5.72]], "Zr": [[10.16, 1.44, 0.58], [4.83, 1.36, 3.2], [8.22, 6.04, 7.07], [2.66, 0.45, 6.25], [1.77, 3.32, 10.19], [4.13, 1.62, 8.99], [8.04, 2.59, 8.66], [0.56, 6.29, 8.5], [9.17, 4.97, 0.19], [9.28, 6.66, 3.44], [1.65, 3.21, 3.56], [6.07, 0.1, 6.44], [5.98, 6.87, 1.36], [9.1, 2.03, 3.56], [3.14, 8.14, 7.59], [6.84, 0.85, 0.6], [2.53, 3.99, 6.82], [6.59, 3.41, 5.76], [4.18, 8.96, 4.48], [7.57, 9.47, 3.29], [1.54, 10.02, 9.89]]}}, "density": {"method": "The volume that VASP's r²SCAN+rVV10 gave after the learned potential's quench.", "known_error": "It was 4% from the measured density (root mean square) in 45 oxide glasses and dense films.", "g_per_cm3": 4.83}, "thermal_conductivity": {"method": "Calculated by the harmonic theory of Allen and Feldman, in r²SCAN+rVV10 without spin, by our plane-wave PAW DFT code. That relaxed the cell's atoms again at its volume, to 0.003 eV/Å, and found its force constants by perturbation theory, at 500 eV and Γ. They were interpolated to 4×4×4 wavevectors, with the long-ranged forces of the Born charges. A mode's diffusivity sums its couplings to the others by the heat flux, and we gave that sum's delta function a Gaussian's standard deviation of 1.3 meV, which is four spacings of the lower half of the modes. The modes have Bose–Einstein statistics, and the structure is frozen at every temperature. Anharmonicity, the long free paths of sound waves, any electrons' heat and a film's interfaces are left out.", "known_error": "It usually reads low, and it failed its check on films. For about 55 bulk oxide glasses at room temperature, it gave a median 0.8 of the measured value, and 0.65 to 1.1 for eight in ten. About a quarter of those were measured as diffusivities, which we multiplied by our own heat capacities. For 19 oxide and nitride films the median was 0.8 too, but that range was 0.5 to 1.6, and it predicted the changes between one laboratory's films no better than assuming none. In–Zn and In–Ga–Zn oxides read 0.45 to 0.75, and no oxide of Hf or Zr could be checked. Other temperatures are nearly unchecked, and the cold values can be much lower still, as Si₃N₄'s was at 100 K.", "at_300_k_w_per_m_k": 0.859, "along_x_y_and_z_at_300_k_w_per_m_k": [0.864, 0.888, 0.825], "by_temperature_w_per_m_k": {"100 K": 0.42, "150 K": 0.591, "200 K": 0.712, "250 K": 0.798, "300 K": 0.859, "400 K": 0.937, "500 K": 0.982, "600 K": 1.01}}, "dielectric_response": {"method": "Perturbation theory in r²SCAN+rVV10 by our DFT code, on a shifted 2×2×2 mesh, with the ions' part from the harmonic modes at Γ. One soft mode can dominate that part in a cell.", "known_error": "These weren't themselves checked against measurements. In 356 oxide cells both constants were a median 2% above those of a method in VASP, whose static constant erred by about 25% against measured oxides. That one was 1.6 to 1.8 times too high for five of nine films with much La or Zr, and only 0.4 to 0.6 of the four highest measured constants, those of Nb₂O₅, SrTa₂O₆, LaLuO₃ and a bismuth borate.", "electronic_dielectric_constant": 3.92, "static_dielectric_constant": 17.4, "mean_born_charges_e": {"Hf": 5.08, "O": -2.28, "Si": 3.5, "Zr": 5.02}}, "run_times": ["r²SCAN+rVV10 relaxation, perturbation theory with a field and Allen–Feldman sums in our DFT code (99 atoms): 635 s on 16 vCPUs (AMD EPYC)."]}